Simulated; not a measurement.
{"formula": "CaNi5", "space_group": "P6/mmm", "property": "core-level shift in X-ray photoemission", "of": {"line": "Ca 2p", "reference": "calcium, in space group 225"}, "method": {"name": "r²SCAN without spin–orbit coupling, with a core electron lifted to the Fermi level on one atom in a supercell of 36 atoms, and the valence electrons relaxed (ΔSCF). Our own script subtracts the reference crystal's result", "program": "VASP 6.6.1", "known_error": "Our only tests on magnets were ten lines of Fe, Co, Ni, NiO, Co₃Sn₂S₂, CuBi₂O₄ and VN (to which r²SCAN gives moments), of which divalent Cu's lay 1.5 eV below the measured one, and the others from 0.7 below to 0.4 above, while in ionic oxides without moments most lines were about 1 eV too high."}, "notes": ["A positive shift is a higher binding energy than the reference's. The initial-state part is from the level's depth in the ground state, and the screening part is positive where the hole is screened less well than in the reference. Satellites, vibrations and surfaces are left out.", "The level's depth is from the crystal's own cell, and the screening part from two runs of the supercell with the same settings, with the hole and without. There the hole's atom is a species of its own, and the others may have softer PAW files.", "The reference was calculated at its measured structure.", "The remaining notes are on the crystal's structure and ground state.", "r²SCAN can give a metal moments that are too large, or that the real one lacks, and can choose the wrong order."], "values": {"binding_energy_from_the_fermi_level_eV": 344.43, "binding_energy_shift_eV": -1.77, "initial_state_part_eV": -2.55, "screening_part_eV": 0.78, "counted_from": "the Fermi level", "reference_counted_from": "the Fermi level"}, "structure": {"cell": {"a": 4.885, "c": 3.887}, "sites": [["Ca", "1a", 0, 0, 0], ["Ni", "2c", "1/3", "2/3", 0], ["Ni", "3g", 0.5, 0, 0.5]], "relaxed_in": "r²SCAN", "starting_structure": "a calculated one from the Materials Project"}, "ground_state": {"method": "r²SCAN", "program": "our DFT code", "energy_above_hull_meV_per_atom": 1, "magnetic_order": "ferromagnetic"}, "notes_on_the_results": {"notes": ["The spins were started in the crystal's ferromagnetic order. The reference, calcium, is calculated with no moments allowed, so any shift includes what the moments themselves do."]}, "run_times": {"this_property": ["VASP, r²SCAN ground state with its core levels, 2 runs: 11 s (1 atom, 17×17×17 k-mesh) and 3.5 min (6 atoms, 1,300 k-points, spin-polarised) on 16 vCPUs.", "VASP, r²SCAN ΔSCF core-level binding energy from a ground state and a core-hole run, 2 runs: 15 min (27 atoms, 3×3×3 k-mesh) and 16 min (36 atoms, 4×4×4 k-mesh, spin-polarised) on 16 vCPUs (AMD EPYC).", "Together these used 9.4 vCPU-hours.", "Its runs, timed or not, include those on its reference."]}}